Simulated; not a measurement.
{"formula": "BiAlS2", "space_group": "C2/c", "property": "surface energy and work function", "of": {"face": "(2 0 -1)", "terminations": ["S, with Al at 0.19 Å beneath it as cut", "Bi, with S at 1.11 Å beneath it as cut"]}, "method": {"name": "r²SCAN on a slab", "program": "dft", "known_error": "In our r²SCAN tests, work functions were 0.2 eV too low on average and up to 0.7 (37 faces of 16 crystals), and five elements' mean surface energies within 21% of measurement; compounds' are untested."}, "notes": ["The surface stress is rough: in our test on one face of a metal, it went from 0.8 to 1.9 N/m with the mesh and the thickness.", "The cut breaks 5.9 Al–S (2.42 Å), 3.0 Bi–Bi (3.37 Å) and 3.0 Bi–S (2.80 Å) bonds per nm², for the two new faces together.", "The slab's two sides differ, so its energy and stress are their means, and any pair of numbers is in the order of the terminations.", "The slab is bare and stoichiometric. A learned potential (PET-OMat) chose its cut and starting positions, from which r²SCAN relaxed it, with its middle held. A reconstruction may have been missed, and no other thickness was tried.", "The values leave out spin–orbit coupling."], "values": {"mean_surface_energy_J_per_m2": 0.47, "work_function_eV": [5.47, 3.91], "mean_tensile_surface_stress_averaged_over_directions_N_per_m": 0.9, "outer_atoms_move_out_from_slab_middle_A": [{"S": 0.07}, {"Bi": -0.15}]}, "structure": {"cell": {"a": 16.517, "b": 3.513, "c": 6.126, "beta": 97.52}, "sites": [["Bi", "4e", 0, 0.1985, 0.25], ["Al", "4c", 0.25, 0.25, 0], ["S", "8f", 0.1708, 0.2441, 0.3052]], "relaxed_in": "r²SCAN", "starting_structure": "a calculated one from the Alexandria database", "slab": {"atoms": 24, "thickness_A": 15.6, "surface_cell": {"a": 3.51, "b": 9.78, "gamma": 79.6}}}, "ground_state": {"method": "r²SCAN", "program": "dft", "energy_above_hull_meV_per_atom": 29, "magnetic_order": "none"}, "notes_on_the_results": {"notes": ["Another cut of this face gives 0.39 J/m², as the mean of its two sides.", "Another cut of this face gives 0.42 J/m²."]}, "run_times": {"this_property": ["The learned potential PET-OMat, first guess at the structure, which DFT may not use (8 atoms): 10 s on 4 vCPUs (Intel Xeon).", "The learned potential PET-OMat, screening and relaxations of candidate slabs, 3 runs (at most 112 atoms): from 42 s (1 face) to 4.9 min (15 faces) on 16 vCPUs (AMD EPYC), summing to 6.8 min.", "r²SCAN relaxation in a fixed cell, 5 runs (cell with vacuum): from 55 s (32 atoms, 30 k-points, 8 steps) to 85 s (48 atoms, 24 k-points, 5 steps) on 16 vCPUs (AMD EPYC), summing to 5.4 min.", "r²SCAN single point, 10 runs: from 21 s (8 atoms, 1,232 k-points) to 82 s (48 atoms, 48 k-points, cell with vacuum) on 16 vCPUs (AMD EPYC), summing to 7.5 min.", "Together these used 5.3 vCPU-hours.", "These runs were for 5 cuts of its faces together."]}}